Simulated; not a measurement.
{"formula": "Sb2Te2S", "space_group": "R-3m", "property": "spin–orbit splittings at the band edges", "method": {"name": "r²SCAN with spin–orbit coupling", "program": "dft", "known_error": "In our tests on 11 semiconductors with no atom heavier than tellurium, r²SCAN's split-off energies were typically 5% under the measured ones (in Carrier and Wei, arXiv:cond-mat/0403409), while its gaps are usually too narrow, and its spin splittings have had only one test against measurement (Sakano et al., arXiv:1205.3005)."}, "notes": ["The bands, and so the gap, were made self-consistent with spin–orbit coupling, with no atom moved.", "The remaining notes are on the crystal's structure and ground state.", "Without spin–orbit coupling, a narrow gap in r²SCAN+rVV10 of a compound of Sb, Te, Hg or Tl can be too wide as well as too narrow.", "With spin–orbit coupling a gap in r²SCAN+rVV10 is usually too narrow, so it needn't be nearer the real one than the gap without."], "values": {"r²SCAN_gap_without_the_coupling_eV": 0.3, "r²SCAN_gap_with_the_coupling_eV": 0.0}, "structure": {"cell": {"a": 4.156, "c": 30.057}, "sites": [["Sb", "6c", 0, 0, 0.3887], ["Te", "6c", 0, 0, 0.22], ["S", "3a", 0, 0, 0]], "relaxed_in": "r²SCAN+rVV10", "starting_structure": "a calculated one from the Alexandria database"}, "ground_state": {"method": "r²SCAN+rVV10", "program": "dft", "energy_above_hull_meV_per_atom": 2, "magnetic_order": "none"}, "notes_on_the_results": {"notes": ["With the coupling any gap is under 0.05 eV in this functional, so there are no band edges to tell of.", "HSE06 with the coupling keeps a gap, of 0.15 eV."]}, "run_times": {"this_property": ["r²SCAN single point, 2 runs (5 atoms): 2 s (100 k-points) and 5 s (338 k-points) on 4 vCPUs (AMD EPYC).", "r²SCAN single point with band energies, 3 runs (5 atoms, 169 k-points): from 3 s (bands at 3 k-points) to 8 s (bands at 88 k-points) on 4 vCPUs (AMD EPYC), summing to 14 s.", "r²SCAN+SOC single point with band energies (5 atoms, 100 k-points, with a search for the band edges): 23 s on 16 vCPUs (AMD EPYC).", "Together these used 7.5 vCPU-minutes."]}}